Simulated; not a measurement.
{"formula": "ZnMn2O4", "space_group": "I4_1/amd", "property": "the optical frequencies, with the atoms that move in each", "method": {"name": "lattice dynamics at Γ, starting from the crystal as relaxed in optB88-vdW", "program": "VASP 6.6.1", "run_in": "optB88-vdW", "as_run": ["VASP calculated the vibrations at Γ from displacements in optB88-vdW, for the relaxed crystal, in its magnetic order and averaged over that order's domains."], "in_general": "The harmonic frequencies at the zone centre of the primitive cell are calculated in the ground state's own method and magnetic order, for a metal or an insulator. They leave out the longitudinal shift, anharmonicity and the rest of the zone, so they can't show that a crystal is stable. Against 15 or more crystals' measurements, r²SCAN's and HSE06's highest frequency was typically 2 or 3% off, more if soft. Our DFT code gives the force constants, or VASP the forces on displaced atoms, from which our own scripts take them. The scripts impose the crystal's symmetry and the acoustic sum rule, and find the modes."}, "notes": ["VASP calculated the vibrations at Γ from displacements in optB88-vdW, for the relaxed crystal, in its magnetic order and averaged over that order's domains."], "structure": {"origin_choice": 2, "cell": {"a": 5.726, "c": 9.322}, "sites": [["Zn", "4a", 0, 0.75, 0.125], ["Mn", "8d", 0, 0, 0.5], ["O", "16h", 0, 0.0248, 0.2548]], "relaxed_in": "optB88-vdW", "starting_structure": "a measured one from the Crystallography Open Database"}, "values": {"lowest_optical_vibration_at_Γ_in_cm⁻¹": 119, "highest_vibration_at_Γ_without_the_longitudinal_shift_in_cm⁻¹": 646}, "notes_on_the_results": {"notes": ["Optical vibrations at Γ in cm⁻¹, each with the element that has the largest share of its kinetic energy: 119 (×2, 71% Mn), 146 (×2, 66% Mn), 158 (52% Zn), 158 (82% Zn), 161 (×2, 89% Zn), 185 (97% Mn), 213 (84% Mn), 228 (×2, 47% O), 256 (71% O), 257 (91% Mn), 273 (×2, 93% O), 287 (100% O), 329 (83% O), 341 (×2, 64% O), 347 (56% Mn), 350 (65% Mn), 376 (100% O), 392 (100% O), 417 (67% O), 451 (84% O), 472 (×2, 97% O), 479 (×2, 67% O), 503 (91% O), 558 (×2, 100% O), 580 (80% O), 585 (×2, 72% O), 605 (98% O), 637 (86% O), 646 (100% O). In a polar crystal these are the transverse frequencies.", "Each element's frequency in cm⁻¹, if one of its atoms moved in every primitive cell, all in step, with the other atoms held, as a root mean square over sites and directions: Zn 193, Mn 291 and O 444. The root mean square of all the frequencies at Γ, with the three acoustic ones as zero, is 377 cm⁻¹."]}, "run_times": {"this_calculation": ["VASP, optB88-vdW forces in one displaced cell for Γ phonons, 11 runs (14 atoms, 144 k-points, spin-polarised): 3.9 to 9.3 min each on 16 vCPUs, summing to 84 min."]}}